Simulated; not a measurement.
{"formula": "CoFe2Br8", "space_group": "C2/m", "property": "magnetic ground state among collinear orders", "method": {"name": "r²SCAN+U+rVV10 (U = 2.3 eV on Co and 2.5 eV on Fe)", "program": "dft", "known_error": "On oxides and halides with a U in our tests, it told rightly whether a magnet has a net moment or is an antiferromagnet in 158 of 184, missed measured ordered moments by 0.3 μB on average, and gave an order to 10 of 11 that really have none. Its competing phases and elements may have used any of our builds. Put on one zero, their energies agreed within 0.13 meV per atom in nine of ten, but about one magnetic run in fifty ended in another state."}, "notes": ["The moments are spins alone, and a site's is that within a sphere whose radius is about 0.4 of its atom's shortest bond.", "A label such as Br1 counts that element's sites, in the structure's order.", "In our tests on five chlorides and bromides, the gap in r²SCAN with a U was up to 1.5 eV too narrow."], "caution": "Some of these results are doubtful; see the notes after them.", "structure": {"cell": {"a": 13.23, "b": 7.845, "c": 6.278, "beta": 87.6}, "sites": [["Co", "2a", 0, 0, 0], ["Fe", "4i", 0.1728, 0, 0.3805], ["Br", "4i", 0.168, 0, 0.7578], ["Br", "4i", 0.3402, 0, 0.2697], ["Br", "8j", 0.0814, 0.2313, 0.2336]], "relaxed_in": "r²SCAN+U+rVV10 (U = 2.3 eV on Co and 2.5 eV on Fe)", "starting_structure": "a calculated one from the Open Quantum Materials Database"}, "values": {"magnetic_order": "antiferromagnetic", "kind_of_order_is_decided_in_this_method": true, "net_moment_μB_per_formula_unit": 0.0, "site_moments_μB": {"Co": [2.67, -2.67], "Fe": [3.84, -3.84], "Br1": [0.09, -0.09], "Br2": [0.17, -0.17], "Br3": [0.15, -0.15]}, "list_of_orders": [{"order": "the ground state's order (spins opposed in none of the Co–Fe pairs at 3.37 Å, all at 4.42 Å, none of the Fe–Fe pairs at 4.70 Å and all at 4.74 Å)", "energy_meV_per_magnetic_atom": -24}, {"order": "spins opposed in none of the Co–Fe pairs at 3.37 Å, all at 4.42 Å, half of the Fe–Fe pairs at 4.70 Å and all at 4.74 Å", "energy_meV_per_magnetic_atom": -22}, {"order": "spins opposed in all of the Co–Fe pairs at 3.37 Å, all at 4.42 Å, all of the Fe–Fe pairs at 4.70 Å and none at 4.74 Å", "energy_meV_per_magnetic_atom": -18.3}, {"order": "Co opposed to Fe (spins opposed in all of the Co–Fe pairs at 3.37 Å, all at 4.42 Å, none of the Fe–Fe pairs at 4.70 Å and none at 4.74 Å)", "energy_meV_per_magnetic_atom": -9.7}, {"order": "parallel spins", "energy_meV_per_magnetic_atom": 0}]}, "ground_state": {"method": "r²SCAN+U+rVV10", "program": "dft", "energy_above_hull_meV_per_atom": 52}, "notes_on_the_results": {"notes": ["By their coarse meshes of k-points, the list's energies can be several meV off.", "The crystal's relaxation moved far from the starting structure.", "Spins are parallel out to 3.37 Å, and opposed in all of the Co–Fe pairs at 4.43 Å and in none of the Fe–Fe pairs at 4.70 Å.", "This is the lowest state found from 19 collinear starts. The list's distances and energies, per Co or Fe atom, are from rougher runs with fewer k-points, on the structure relaxed from parallel spins. With the two compared states relaxed and with the full k-points, this state lies 26 meV per Co or Fe atom below parallel spins. The list leaves out further states, from −17.8 up.", "The electrons with a U may settle in several states, and this is the lowest that a search found in this cell."]}}